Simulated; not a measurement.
{"formula": "NaPuCl4", "space_group": "P4/mmm", "property": "magnetic ground state among collinear orders", "method": {"name": "r²SCAN+rVV10", "program": "dft", "known_error": "On compounds of Ce, Yb and the actinides in our tests, it told rightly whether a magnet has a net moment or is an antiferromagnet in 29 of 41, and gave moments to 30 of 43 that have no magnetic order."}, "notes": ["The moments are spins alone, and a site's is that within a sphere whose radius is about 0.4 of its atom's shortest bond.", "The values with spin–orbit coupling rest on a further run, with no atom moved and the spins started along c. All the others leave it out. A small change in an actinide's spin doesn't show that the coupling matters little.", "A partly filled 5f shell has several states in r²SCAN, and a calculation can end in one that is up to 0.1 eV per atom above the lowest, with another gap and another ranking of the magnetic orders.", "The moments on plutonium are the spins alone, without the orbital moment, which opposes the spin and is usually as large or larger. The real moments on plutonium, and their order, may be quite different, or they may vanish. With five 5f electrons plutonium's real moment is about 1 μB at most, and with six it is zero, so a larger spin here doesn't mean a larger real moment.", "r²SCAN puts the filled 5f levels of plutonium too high and the empty ones too low, so the real gap may be much wider than r²SCAN's, as it was by 1.5 to 2 eV in our tests of three dioxides.", "With spin–orbit coupling a gap in r²SCAN+rVV10 is usually too narrow, so it needn't be nearer the real one than the gap without."], "caution": "Some of these results are doubtful; see the notes after them.", "values": {"magnetic_order": "ferromagnetic", "kind_of_order_is_decided_in_this_method": false, "net_moment_μB_per_formula_unit": 5.0, "magnetisation_T": 0.39, "site_moments_μB": {"Pu": 4.79}, "with_spin_orbit": {"sizes_of_spin_moments_μB": {"Pu": 4.65}, "net_spin_moment_μB_per_formula_unit": 4.88}, "without_it_on_the_same_k_points": {"sizes_of_spin_moments_μB": {"Pu": 4.79}, "net_spin_moment_μB_per_formula_unit": 5.0}, "list_of_orders_from_another_structure_or_filling": [{"order": "spins opposed in half of the Pu–Pu pairs at 4.68 Å and all at 6.77 Å", "energy_meV_per_magnetic_atom": -162}, {"order": "spins opposed in half of the Pu–Pu pairs at 4.68 Å and none at 6.77 Å", "energy_meV_per_magnetic_atom": -162}, {"order": "spins opposed in all of the Pu–Pu pairs at 4.68 Å and all at 6.77 Å", "energy_meV_per_magnetic_atom": -104}, {"order": "spins opposed in all of the Pu–Pu pairs at 4.68 Å and none at 6.77 Å", "energy_meV_per_magnetic_atom": -104}, {"order": "parallel spins", "energy_meV_per_magnetic_atom": 0}]}, "structure": {"cell": {"a": 4.697, "c": 6.763}, "sites": [["Na", "1a", 0, 0, 0], ["Pu", "1d", 0.5, 0.5, 0.5], ["Cl", "4i", 0, 0.5, 0.2587]], "relaxed_in": "r²SCAN+rVV10", "starting_structure": "a calculated one from the Alexandria database"}, "ground_state": {"method": "r²SCAN+rVV10", "program": "dft", "energy_above_hull_meV_per_atom": 37}, "notes_on_the_results": {"notes": ["By their coarse meshes of k-points, the list's energies can be several meV off.", "The magnetic order is undecided, since the lowest states are too close to rank with confidence. One of them has opposed spins and no net moment, and the values are for another.", "This is the lowest state found from ten collinear starts. The list's distances and energies, per Pu, are from rougher runs with fewer k-points, on the structure to which parallel spins first relaxed. With the two compared states relaxed and with the full k-points, the best other state lies 0.3 meV per Pu higher. The gap depends on the order: in r²SCAN+rVV10 and on the same k-points, another state, with opposed spins and no net moment, has a gap that is 0.18 eV wider. The list leaves out further states, from −0.1 up. In the list, the state at 0 is a metal.", "Parallel spins gain 166 meV per Pu on leaving the crystal's symmetry, under which the electrons share a degenerate level's orbitals equally. That comes from filling some of those orbitals rather than others, together with the distortion, and mostly from the filling if the atoms hardly move.", "Spin–orbit coupling, which the search of orders leaves out, splits an f shell's levels by itself, so the real crystal may gain nothing by distorting.", "A distortion to a lower symmetry strains the crystal by up to 0.9%, which is averaged out in the structure that is given.", "The list is from before parallel spins gained 166 meV per Pu, so its differences hold much of that gain, and aren't couplings of the spins."]}}